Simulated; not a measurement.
{"formula": "Pd5Al6", "space_group": "Immm", "property": "optical response and colour of a metal", "method": {"name": "r²SCAN", "program": "dft", "known_error": "In our tests on 21 metals, its reflectance near 633 nm missed the measured one by 4 percentage points in the median, but by 19 to 28 in copper, TiN and AuAl₂, and in an earlier test by 38 in VN."}, "notes": ["The spectrum is that of independent particles, without local fields or spin–orbit coupling. The free electrons' damping isn't calculated, but taken as 0.1 eV. The transitions between bands are smeared by 0.1 eV, and their lifetimes, which would smooth peaks and dips, are left out.", "A reflectance is a flat surface's at normal incidence, and the colour is that of its mirror reflection in daylight. They and ε are means over polarisations. The film is free-standing and has that mean ε, and the sunlight is AM1.5G. The sphere is far smaller than the wavelength, and a value for a range is a mean over photon energy. The dip is the lowest clear local minimum from 390 to 750 nm, and its place is only rough.", "The lowest plasmon is taken as the first energy at which ε₁ rises through zero with an ε₂ under 2, or under 5 if that zero is sharp. The strongest peak of energy loss can lie far higher."], "values": {"unscreened_plasma_energy_of_free_electrons_eV": 5.62, "least_unscreened_plasma_energy_over_polarisations_eV": 4.95, "polarisation_of_plasmon_and_onset": "along b", "lowest_plasmon_eV": 2.48, "interband_onset_eV": null, "width_of_clear_window_above_plasmon_eV": 0.0, "reflectance_percent": {"450 nm": 32, "550 nm": 59, "633 nm": 74, "650 nm": 75}, "permittivity_at_633_nm": {"ε1": -10, "ε2": 6.4}, "dip_in_reflectance": {"wavelength_nm": 480, "reflectance_percent": 25}, "interband_ε2": {"0.5 eV": 79, "0.75 eV": 67, "1 eV": 32, "1.25 eV": 18, "1.5 eV": 11, "2 eV": 5.6, "3 eV": 9.1, "5 eV": 6.4}, "plasmonic_quality_−ε1/ε2_at_633_nm": 1.6, "colour_CIELAB": {"L*": 80, "a*": 10, "b*": 30, "C*": 32}, "sunlight_absorbed_by_an_opaque_piece_percent": 31, "daylight_through_a_10_nm_film_percent": 58, "width_of_hyperbolic_range_eV": 0.0, "absorption_of_a_small_sphere_in_water_um2_per_um3": {"400 to 700 nm": 29, "700 to 1350 nm": 3.2}, "mean_interband_ε2_from_800_to_2500_nm": 39}, "structure": {"cell": {"a": 4.241, "b": 6.127, "c": 12.646}, "sites": [["Pd", "2a", 0, 0, 0], ["Pd", "4i", 0, 0, 0.3298], ["Pd", "4j", 0.5, 0, 0.1681], ["Al", "4h", 0, 0.2334, 0.5], ["Al", "8l", 0, 0.2588, 0.1598]], "relaxed_in": "r²SCAN", "starting_structure": "a calculated one from the Alexandria database"}, "ground_state": {"method": "r²SCAN", "program": "dft", "energy_above_hull_meV_per_atom": 43, "magnetic_order": "none"}, "notes_on_the_results": {"notes": ["The free electrons' plasma energy is 5.62 eV (5.7 along a, 6.1 along b and 5.0 along c). The plasmon is given for light polarised along b, where the crystal conducts best. With the transitions between bands, the lowest plasmon lies at 2.48 eV, where that polarisation's ε₁ rises through zero and ε₂, with the free electrons' part, is 4.3. With such a loss a zero counts only if its width is under a fifth of its energy, and this one's width is 0.40 eV. By axis, the lowest plasmons are: none under 8 eV (a zero at 2.50 eV is too damped) along a, 2.48 eV along b and 2.46 eV along c.", "Up to 8 eV, the mean ε₂ of the transitions between bands has a local peak of 10 at 4.0 eV. For light polarised along b, the ε₂ of the transitions between bands is already over 1 at 0.3 eV, the lowest energy that is looked at, so no onset is given. It is over 1 at the plasmon, so no clear window, in which it would stay under 1, opens there.", "At 633 nm, depending on the polarisation, it reflects 72% along a, 74% along b and 76% along c, a contrast of 3 points by the unrounded values.", "Between 0.5 and 5 eV, a small sphere of it in water absorbs with its most prominent peak at 2.32 eV, where its cross-section for each volume is 63 μm² per μm³ and ε is −2.8 + 3.3i for the polarisation that absorbs most. The sphere's plasmon needs ε₁ near −3.5 and a small ε₂.", "From 5.10 eV to 5.83 eV, ε₁ is negative for one polarisation and positive for another, and that is the widest of several such stretches. But to count as hyperbolic it has to be larger in size than ε₂ in both, and no such range is 0.05 eV wide. Within that stretch it comes nearest at 5.36 eV, where ε is 0.47 + 6.3i along a, −0.60 + 6.4i along b and −0.30 + 6.4i along c."]}, "run_times": {"this_property": ["r²SCAN single point with independent-particle optics (11 atoms, 360 k-points, 180-point k-mesh for the optics, 132 bands, k·p interpolation between the k-points): 2.2 min on 4 vCPUs (AMD EPYC)."]}}